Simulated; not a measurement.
{"material": "amorphous Cu₆₆Ni₁₉P₁₅", "family": "amorphous metals", "design": {"base": "Cu", "second": "Ni", "second_percent": 19, "third": "P", "third_percent": 15, "fourth": null, "fourth_percent": 0}, "nominal_atomic_percent": {"Cu": 66.0, "Ni": 19.0, "P": 15.0}, "method": "One cell of this glass, which learned potentials quenched from the melt and DFT then relaxed. One cell's values scatter about the glass's. So fast a quench leaves more disorder than a real glass has, and the composition may really crystallise or unmix. VASP then calculated the cells in r²SCAN at one k-point, without spin. A cell counts as relaxed if no force is over 0.15 eV/Å. For the moduli, our DFT code relaxed the atoms of this cell further, to a tolerance of 0.01 eV/Å, in r²SCAN at one k-point, at VASP's volume and with spin treated as in VASP. No atom moved by more than 0.09 Å. Our DFT code then relaxed the atoms again under each of six strains, at ±1%. A cell gives no moduli if an atom then moves by over 0.15 Å. One k-point is coarse for a metal, so a finer mesh could move the moduli either way. The moduli are Voigt's averages, an upper bound. Neighbours are counted within the mean of their solid-angle shells (but within 0.4 Å of the sum of their covalent radii for a pair of B or P with B, Si, P or Ge), and their means are over the atoms. The mean bond length averages each kind of bond's median. The formation energy is from the elements' crystals and molecules, whose runs had their own cutoff and k-meshes, with no correction.", "check_against_measurements": {"summary": "Against measurements on amorphous metals, this method's mean error, and its root-mean-square error in a change, were: density 3% high and 9% (31 cases); Young's modulus 9% low and 17% (58 cases, and 2 with no value). Over amorphous materials of all sorts, they were 1% high and 2% for 50 bond lengths, and 1% high and 13% for 53 coordination numbers. No formation energy or thermal conductivity was compared. Magnetisations were compared almost only for alloys rich in Fe, Co and Ni. The spins start parallel, so a dilute alloy can keep a moment here and really be no ferromagnet, as Co₄₅Y₅₅ did, with 0.12 T. Moduli for which DFT relaxed the atoms under strain, as here, weren't compared with measurements. In those that were, a learned potential proposed how the atoms shift, which relaxes them less fully, and so gives stiffer values. So this record's method is probably further below measured moduli, on average, than that comparison shows.", "properties": {"density": {"bar": "missed, with an error in a change of 9%, against a bar of 5.5% and 80% for predicting no change", "least_change_taken_as_resolved": "10%"}, "Young's modulus": {"bar": "unchecked", "least_change_taken_as_resolved": "22%"}}}, "atoms_in_the_cell": {"Cu": 65, "Ni": 19, "P": 15}, "density_g_per_cm3": 8.131, "youngs_modulus_gpa": 88.256, "mean_coordination": 11.798, "mean_bond_length_angstrom": 2.518, "formation_energy_ev_per_atom": -0.058, "bulk_modulus_gpa": 145.764, "shear_modulus_gpa": 31.541, "failures": [], "structure_from_the_learned_potential": {"cubic_cell_side_angstrom": 10.518, "positions_angstrom": {"Cu": [[0.579, 3.993, 4.568], [8.628, 1.316, 2.936], [2.698, 2.69, 4.84], [6.64, 3.494, 6.071], [1.763, 4.731, 6.507], [9.982, 0.515, 6.717], [0.896, 9.558, 1.061], [1.274, 7.271, 7.157], [1.542, 10.009, 7.44], [8.262, 3.463, 4.168], [6.263, 1.669, 3.558], [4.732, 8.859, 3.879], [3.909, 2.733, 9.917], [10.31, 10.195, 3.137], [9.481, 5.481, 3.648], [1.272, 5.856, 9.738], [8.3, 1.696, 8.3], [4.245, 4.344, 5.961], [10.177, 1.199, 0.885], [9.945, 5.614, 6.289], [1.126, 8.408, 9.344], [9.067, 5.217, 1.258], [3.904, 0.046, 6.59], [5.699, 6.014, 6.925], [3.938, 0.666, 4.135], [6.103, 10.384, 5.323], [1.687, 0.502, 5.193], [2.964, 4.911, 3.907], [7.902, 1.446, 5.55], [7.069, 8.004, 4.814], [3.374, 8.38, 7.89], [10.216, 1.765, 4.631], [0.834, 3.604, 0.257], [5.023, 10.506, 2.072], [7.822, 10.081, 7.21], [1.039, 2.417, 6.66], [2.955, 4.882, 0.92], [10.063, 7.411, 0.572], [7.512, 3.301, 1.866], [10.05, 4.463, 8.562], [0.903, 5.593, 2.152], [5.473, 3.954, 3.843], [6.572, 2.799, 9.914], [2.774, 8.791, 5.37], [2.415, 9.634, 3.06], [0.439, 9.024, 5.412], [0.156, 2.019, 8.905], [8.702, 9.805, 4.894], [2.925, 0.611, 0.873], [5.841, 7.101, 9.265], [8.955, 3.108, 10.426], [5.733, 1.389, 7.743], [9.235, 3.265, 6.492], [3.376, 5.543, 8.09], [1.482, 1.328, 2.802], [4.047, 8.406, 1.456], [3.418, 7.065, 9.98], [7.601, 5.627, 5.324], [0.524, 7.939, 2.947], [3.298, 6.571, 5.875], [8.859, 9.546, 1.107], [7.122, 5.188, 10.312], [5.077, 8.307, 6.195], [7.139, 5.48, 2.876], [7.17, 9.841, 2.995]], "Ni": [[8.609, 7.733, 2.835], [2.942, 7.176, 3.194], [9.72, 10.255, 9.199], [5.813, 9.431, 8.353], [3.398, 2.501, 7.457], [7.442, 1.008, 0.92], [3.352, 0.407, 8.919], [5.407, 0.665, 10.133], [10.088, 3.26, 2.364], [3.721, 2.508, 2.426], [1.111, 6.515, 4.779], [5.251, 4.264, 1.337], [8.053, 5.972, 7.951], [5.382, 3.943, 8.174], [8.263, 8.161, 9.313], [6.39, 9.009, 0.412], [6.184, 7.641, 2.425], [5.233, 6.358, 4.512], [9.185, 8.013, 6.865]], "P": [[1.773, 3.502, 2.458], [7.01, 7.852, 7.31], [7.552, 10.365, 9.594], [4.831, 2.084, 5.715], [4.786, 5.143, 9.898], [5.505, 2.074, 1.303], [9.994, 6.859, 8.644], [7.701, 7.215, 0.829], [1.328, 0.208, 9.686], [4.735, 6.029, 2.489], [9.546, 7.42, 4.776], [1.901, 7.407, 1.151], [1.876, 3.63, 8.673], [4.338, 9.217, 9.91], [7.641, 3.874, 8.188]]}}, "structure_relaxed_by_dft": {"cubic_cell_side_angstrom": 10.526, "positions_angstrom": {"Cu": [[0.561, 3.981, 4.671], [8.701, 1.352, 2.846], [2.715, 2.68, 4.909], [6.698, 3.53, 6.035], [1.911, 4.694, 6.589], [9.961, 0.522, 6.743], [0.918, 9.429, 1.096], [1.369, 7.286, 7.128], [1.452, 9.974, 7.503], [8.347, 3.454, 4.146], [6.283, 1.656, 3.565], [4.69, 8.831, 3.926], [3.926, 2.79, 9.886], [10.32, 10.159, 3.158], [9.523, 5.48, 3.527], [1.392, 5.613, 8.999], [8.259, 1.734, 8.302], [4.311, 4.367, 5.901], [10.478, 1.127, 0.974], [10.062, 5.596, 6.529], [1.097, 8.328, 9.388], [9.168, 5.066, 1.132], [3.927, 0.092, 6.66], [5.872, 6.024, 6.767], [3.909, 0.622, 4.152], [6.092, 10.369, 5.363], [1.681, 0.469, 5.272], [3.028, 4.801, 3.76], [7.906, 1.453, 5.538], [7.048, 8.008, 4.83], [3.368, 8.487, 7.97], [10.225, 1.74, 4.649], [0.75, 3.677, 0.145], [5.057, 10.501, 2.07], [7.8, 10.122, 7.23], [1.088, 2.373, 6.694], [2.831, 4.869, 0.629], [10.0, 7.379, 0.643], [7.419, 3.345, 1.892], [9.611, 4.564, 9.086], [0.999, 5.522, 2.235], [5.605, 3.973, 3.818], [6.607, 2.872, 9.91], [2.779, 8.825, 5.475], [2.37, 9.589, 3.123], [0.445, 8.975, 5.408], [0.087, 1.999, 8.902], [8.713, 9.78, 4.936], [2.916, 0.545, 0.949], [5.778, 7.09, 9.163], [8.958, 2.759, 0.133], [5.765, 1.468, 7.718], [9.299, 3.248, 6.553], [3.665, 5.885, 7.904], [1.542, 1.341, 2.955], [3.982, 8.407, 1.459], [3.306, 7.086, 9.964], [7.767, 5.63, 5.252], [0.492, 7.858, 2.981], [3.292, 6.543, 5.659], [8.857, 9.614, 1.122], [7.072, 5.259, 10.414], [5.04, 8.276, 6.251], [7.162, 5.589, 2.741], [7.209, 9.905, 3.051]], "Ni": [[8.59, 7.787, 2.862], [2.889, 7.15, 3.243], [9.666, 10.243, 9.196], [5.757, 9.483, 8.36], [3.516, 2.558, 7.412], [7.312, 0.994, 1.0], [3.266, 0.482, 8.968], [5.381, 0.733, 10.102], [10.186, 3.237, 2.396], [3.75, 2.492, 2.514], [1.047, 6.398, 4.808], [5.128, 4.342, 1.367], [8.026, 6.046, 7.954], [5.437, 4.073, 8.152], [8.181, 8.154, 9.364], [6.338, 9.057, 0.387], [6.159, 7.78, 2.423], [5.31, 6.336, 4.455], [9.228, 8.036, 6.932]], "P": [[1.827, 3.42, 2.202], [7.029, 7.939, 7.31], [7.511, 10.43, 9.624], [4.91, 2.085, 5.613], [4.728, 5.164, 9.881], [5.442, 2.138, 1.271], [9.964, 6.891, 8.729], [7.654, 7.255, 0.87], [1.248, 0.169, 9.751], [4.71, 6.17, 2.455], [9.527, 7.352, 4.822], [1.888, 7.331, 1.175], [1.902, 3.372, 8.658], [4.27, 9.326, 9.948], [7.618, 3.917, 8.11]]}}, "run_times": ["tight r²SCAN relaxation in our DFT code, 6 runs (99 to 101 atoms): 23 to 50 s each on 16 vCPUs (AMD EPYC).", "r²SCAN relaxations in our DFT code at a strain of each sign, 24 runs (99 to 101 atoms): 38 to 102 s each on 16 vCPUs (AMD EPYC)."]}